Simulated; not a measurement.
{"formula": "BaCe2CoS5", "space_group": "I4/mcm", "property": "magnetic ground state among collinear orders", "method": {"name": "r²SCAN", "program": "dft", "known_error": "On compounds of Ce, Yb and the actinides in our tests, it told rightly whether a magnet has a net moment or is an antiferromagnet in 29 of 41, and gave moments to 30 of 43 that have no magnetic order."}, "notes": ["The moments are spins alone, and a site's is that within a sphere whose radius is about 0.4 of its atom's shortest bond.", "A label such as S2 counts that element's sites, in the structure's order.", "r²SCAN leaves the 4f electron of trivalent Ce at the Fermi level, which can make an insulator a metal. A partly filled 4f shell has several states in r²SCAN, and a calculation can end in one that is up to 0.1 eV per atom above the lowest.", "Beside the open 4f shell of trivalent Ce, Eu or Yb, the gap in r²SCAN usually opens at the 4f levels, and was 4 to 8 times too narrow in our tests on five oxides.", "The moment on Ce is the spin alone, without the orbital moment, which opposes the spin and is usually larger."], "caution": "Some of these results are doubtful; see the notes after them.", "structure": {"cell": {"a": 7.897, "c": 13.536}, "sites": [["Ba", "4a", 0, 0, 0.25], ["Ce", "8h", 0.163, 0.663, 0], ["Co", "4b", 0, 0.5, 0.25], ["S", "4c", 0, 0, 0], ["S", "16l", 0.147, 0.647, 0.3639]], "relaxed_in": "r²SCAN", "starting_structure": "a measured one from the Crystallography Open Database"}, "values": {"magnetic_order": "antiferromagnetic", "kind_of_order_is_decided_in_this_method": false, "net_moment_μB_per_formula_unit": 0.0, "site_moments_μB": {"Ce": [0.95, -0.95], "Co": [2.23, -2.23], "S2": [0.06, -0.06]}, "list_of_orders": [{"order": "parallel spins", "energy_meV_per_magnetic_atom": 0}, {"order": "spins opposed in all of the Co–Co pairs at 5.58 Å, none at 6.78 Å and none of the Ce–Ce pairs at 3.69 Å", "energy_meV_per_magnetic_atom": 0.4}, {"order": "the ground state's order (spins opposed in none of the Co–Co pairs at 5.58 Å, all at 6.78 Å and all of the Ce–Ce pairs at 3.69 Å)", "energy_meV_per_magnetic_atom": 0.4}, {"order": "Ce opposed to Co", "energy_meV_per_magnetic_atom": 44}]}, "ground_state": {"method": "r²SCAN", "program": "dft", "energy_above_hull_meV_per_atom": 0}, "notes_on_the_results": {"notes": ["By their coarse meshes of k-points, the list's energies can be several meV off.", "The magnetic order is undecided, since the lowest states are too close to rank with confidence. One of them has a net moment of 2.9 μB per formula unit, and the values are for another. Co spins are parallel out to 5.58 Å, and opposed in all of the Co–Co pairs at 6.77 Å and in none at 7.90 Å. Ce spins are opposed in all of the Ce–Ce pairs at 3.64 Å and in half at 4.18 Å.", "This is the lowest state found from 16 collinear starts. The list's distances and energies, per Ce or Co atom, are from rougher runs with fewer k-points, on the structure relaxed from parallel spins. With the two compared states relaxed and with the full k-points, this state lies 2.1 meV per Ce or Co atom below parallel spins. The list leaves out further states, from +2.1 up.", "In its magnetic order, a distortion shifts atoms by up to 0.02 Å, which is averaged out in the structure that is given. Before that averaging, Ce has 8 S at 2.80 to 3.08 Å."]}}